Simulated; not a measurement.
{"formula": "Ca2Ta2O7", "space_group": "C2", "property": "the electronic and static permittivities, Born charges and optical vibrations at Γ", "method": {"name": "the dielectric response, starting from the crystal as relaxed in r²SCAN+D3", "program": "our DFT code", "run_in": "r²SCAN+D3", "as_run": ["Our DFT code calculated the response to a field and the vibrations at Γ by perturbation theory in r²SCAN+D3, for the relaxed crystal."], "by_quantity": ["birefringence: r²SCAN+D3, of the electrons alone, at long wavelengths; in size", "refractive index: r²SCAN+D3, of the electrons alone, at long wavelengths"], "in_general": "Perturbation theory gives the electronic permittivity and, except in most magnets, the Born charges. Where it can't take the ground state's functional, another stands in. Harmonic vibrations give the ions' part. Against measurements, r²SCAN's electronic permittivity was typically 5% off (HSE06's 2%), at worst 31% high or 66% low, and the top frequency 3%. Across 120 crystals, r²SCAN's static permittivity was typically 4% off below 20, and 21% above. Our DFT code gives the electrons' response and force constants. A repeat uses VASP. Our own scripts take slopes where runs give only forces or Berry phases, impose symmetry and sum rules, find the modes, and apply Gonze and Lee's formulas."}, "notes": ["Our DFT code calculated the response to a field and the vibrations at Γ by perturbation theory in r²SCAN+D3, for the relaxed crystal."], "caution": "Some of these results are doubtful; see the notes after them.", "structure": {"cell": {"a": 12.682, "b": 7.356, "c": 42.363, "beta": 95.68}, "sites": [["Ca", "2a", 0, 0, 0], ["Ca", "2b", 0, 0.018, 0.5], ["Ca", "4c", 0.0284, 0.2942, 0.3562], ["Ca", "4c", 0.0695, 0.7897, 0.9269], ["Ca", "4c", 0.0743, 0.031, 0.7154], ["Ca", "4c", 0.1037, 0.7528, 0.5678], ["Ca", "4c", 0.1022, 0.2636, 0.5715], ["Ca", "4c", 0.1242, 0.5146, 0.8596], ["Ca", "4c", 0.1273, 0.28, 0.1397], ["Ca", "4c", 0.1232, 0.7884, 0.143], ["Ca", "4c", 0.1503, 0.5223, 0.4262], ["Ca", "4c", 0.1751, 0.7728, 0.2879], ["Ca", "4c", 0.184, 0.2715, 0.7878], ["Ca", "4c", 0.1927, 0.2637, 0.2918], ["Ca", "4c", 0.2465, 0.2431, 0.0031], ["Ta", "2a", 0, 0.5425, 0], ["Ta", "2b", 0, 0.513, 0.5], ["Ta", "4c", 0.0363, 0.7728, 0.3559], ["Ta", "4c", 0.0617, 0.2648, 0.9307], ["Ta", "4c", 0.0607, 0.5284, 0.2105], ["Ta", "4c", 0.0656, 0.0277, 0.2186], ["Ta", "4c", 0.0703, 0.5011, 0.7165], ["Ta", "4c", 0.1176, 0.0189, 0.8555], ["Ta", "4c", 0.1299, 0.034, 0.4281], ["Ta", "4c", 0.1869, 0.7773, 0.784], ["Ta", "4c", 0.1888, 0.0116, 0.0705], ["Ta", "4c", 0.1881, 0.5146, 0.0716], ["Ta", "4c", 0.2112, 0.0185, 0.6417], ["Ta", "4c", 0.2119, 0.521, 0.641], ["Ta", "4c", 0.2484, 0.7667, 0.4981], ["O", "4c", 0.0023, 0.7067, 0.3119], ["O", "4c", 0.0035, 0.5141, 0.4534], ["O", "4c", 0.0042, 0.013, 0.4493], ["O", "4c", 0.0153, 0.3107, 0.3041], ["O", "4c", 0.0181, 0.0286, 0.1702], ["O", "4c", 0.0186, 0.2788, 0.2163], ["O", "4c", 0.0358, 0.0599, 0.0625], ["O", "4c", 0.0427, 0.5678, 0.2577], ["O", "4c", 0.0572, 0.4201, 0.0853], ["O", "4c", 0.0565, 0.1897, 0.885], ["O", "4c", 0.0591, 0.7986, 0.8749], ["O", "4c", 0.0592, 0.9784, 0.6488], ["O", "4c", 0.0608, 0.3243, 0.9753], ["O", "4c", 0.061, 0.5153, 0.1652], ["O", "4c", 0.0653, 0.7261, 0.9772], ["O", "4c", 0.0648, 0.5958, 0.6288], ["O", "4c", 0.0677, 0.24, 0.4065], ["O", "4c", 0.0729, 0.828, 0.4017], ["O", "4c", 0.0821, 0.9752, 0.7738], ["O", "4c", 0.0926, 0.5807, 0.7965], ["O", "4c", 0.1001, 0.0258, 0.2637], ["O", "4c", 0.1024, 0.3105, 0.5079], ["O", "4c", 0.1018, 0.718, 0.507], ["O", "4c", 0.1175, 0.7799, 0.2102], ["O", "4c", 0.1376, 0.5187, 0.0259], ["O", "4c", 0.1389, 0.758, 0.0794], ["O", "4c", 0.1401, 0.5706, 0.3637], ["O", "4c", 0.1486, 0.9277, 0.3421], ["O", "4c", 0.1553, 0.4629, 0.9212], ["O", "4c", 0.1594, 0.2703, 0.634], ["O", "4c", 0.1582, 0.314, 0.7363], ["O", "4c", 0.1604, 0.7149, 0.7384], ["O", "4c", 0.174, 0.0878, 0.9426], ["O", "4c", 0.1818, 0.5173, 0.6859], ["O", "4c", 0.1843, 0.9729, 0.0243], ["O", "4c", 0.1887, 0.2361, 0.8397], ["O", "4c", 0.1879, 0.9871, 0.5954], ["O", "4c", 0.196, 0.8521, 0.8289], ["O", "4c", 0.1959, 0.0411, 0.1173], ["O", "4c", 0.2032, 0.0995, 0.2062], ["O", "4c", 0.2079, 0.4597, 0.225], ["O", "4c", 0.2131, 0.206, 0.4561], ["O", "4c", 0.2102, 0.8194, 0.4535], ["O", "4c", 0.2261, 0.0136, 0.5138], ["O", "4c", 0.2324, 0.0381, 0.6887], ["O", "4c", 0.232, 0.2662, 0.3511], ["O", "4c", 0.2343, 0.5307, 0.5959], ["O", "4c", 0.2358, 0.26, 0.0621], ["O", "4c", 0.2487, 0.4859, 0.1146]], "relaxed_in": "r²SCAN+D3", "starting_structure": "a measured one from the Crystallography Open Database"}, "values": {"electronic_permittivity": 4.3, "static_permittivity": null, "refractive_index": 2.075, "birefringence": 0.012, "lowest_optical_vibration_at_Γ_in_cm⁻¹": -36, "highest_vibration_at_Γ_without_the_longitudinal_shift_in_cm⁻¹": 940, "highest_vibration_at_Γ_with_the_longitudinal_shift_in_cm⁻¹": 940}, "notes_on_the_results": {"notes": ["Electronic permittivity ε∞, with the ions held: 4.31 along b, and from 4.28 to 4.32 in the plane of a and c, with a mean of 4.30. Well below the gap and above the vibrations, the mean gives a refractive index of 2.075, and the birefringence is 0.012.", "Born charges in e, as means over directions, with their range over an element's sites: Ca +2.50 to +2.61, Ta +6.48 to +7.44, O −3.00 to −2.37.", "The static permittivity is too unsure to count as a result. A vibration at Γ is imaginary, at 36i cm⁻¹, so in r²SCAN+D3 the crystal would distort, unless zero-point motion or heat holds it. The ions' response holds only at a minimum. Moving the atoms along the vibration at 36i cm⁻¹ would lower the space group to P1. From the electrons and the real vibrations alone, the static permittivity would be 65.7 along b, and from 45.8 to 59.8 in the plane of a and c, with a mean of 57.1.", "Optical vibrations at Γ, without the longitudinal shift, run from 36i to 940 cm⁻¹, and number 459. The lowest one's kinetic energy is 78% Ca and 15% O, and the highest one's 100% O. With the field that a long polar wave brings, the highest frequency in any direction is 940 cm⁻¹.", "By site, the lowest vibration's kinetic energy is 69% Ca2 and 12% O44."], "on_the_method": {"caveats": ["The static permittivity is too unsure to count as a result. A vibration at Γ is imaginary, at 36i cm⁻¹, so in r²SCAN+D3 the crystal would distort, unless zero-point motion or heat holds it."]}}, "run_times": {"this_calculation": ["Our DFT code, r²SCAN+D3 DFPT Γ-point phonons, permittivity and Born charges with their ground state (154 atoms, 12 k-points, further k-points of its own for the field's response): 6.6 h on 16 vCPUs (AMD EPYC)."]}}